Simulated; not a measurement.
{"formula": "RbLaSi(CN2)4", "space_group": "I-4", "property": "lattice thermal conductivity", "of": {"temperature_K": 300}, "method": {"name": "the phonons' Boltzmann equation with three-phonon, four-phonon and isotope scattering, and wave-like tunnelling between branches, on forces from r²SCAN", "program": "The DFT code, phono3py 4.13 and FourPhonon 1.3, with our own scripts for the force constants", "known_error": "In our tests near 300 K, some in PBEsol, crystals that were too anharmonic for this method or had imaginary modes came out at 0.3 to 4 times the measured value."}, "notes": ["The crystal is taken as perfectly ordered, and any mixing of its elements on one kind of site, as in a solid solution, would usually lower the conductivity, and greatly if their masses differ widely.", "An element's sites are numbered in the order in which the structure lists them.", "Wavevectors q are in the reciprocal axes of the conventional cell.", "The remaining notes are on the crystal's structure and ground state.", "The gap in r²SCAN is typically 20 to 30% too narrow, by our tests."], "caution": "Some of these results are doubtful; see the notes after them.", "values": {"conductivity_W_per_m_K": null}, "structure": {"cell": {"a": 8.516, "c": 6.865}, "sites": [["Rb", "2a", 0, 0, 0], ["La", "2c", 0, 0.5, 0.25], ["Si", "2d", 0, 0.5, 0.75], ["C", "8g", 0.1896, 0.2759, 0.632], ["N", "8g", 0.0956, 0.6222, 0.9089], ["N", "8g", 0.1566, 0.7446, 0.3338]], "relaxed_in": "r²SCAN", "starting_structure": "a calculated one from the Materials Project"}, "ground_state": {"method": "r²SCAN", "program": "dft", "energy_above_hull_meV_per_atom": 23, "magnetic_order": "none"}, "notes_on_the_results": {"notes": ["The conductivity isn't settled, since at 300 K the calculated widths of its phonons are on average 33.9% of their frequencies, counting none as over 100%, and we trust this perturbation theory only up to 8%. Without four-phonon scattering, whose calculated rates are unsure once they are so high, the mean width would be 10.0%. The fitted force constants give no imaginary phonon.", "The solution itself came to 0.59 W/(m K), as a mean over directions. That and the figures below may be far off, and count as no values. In our tests, crystals that were too anharmonic mostly came out at 0.4 to 0.9 times their measured conductivities, but CuI at 4 times. The force constants were fitted to the forces in 92 randomly displaced supercells, with Born charges found by perturbation theory with r²SCAN.", "By direction, the solution came to 0.69 W/(m K) in the plane of a and b, and 0.37 along c.", "The heat capacity is 1.61 MJ/(m³ K). In displacements as large as classical thermal motion's, the cubic forces are 15% of the harmonic ones. The strongest bonds set that figure, which says little of a loosely held atom. Over all the modes, most of which carry little heat, the phonons' widths are on average 33.9% of their frequencies, and would be 10.0% without four-phonon scattering. Four-phonon collisions make 56% of the scattering of those that carry the heat.", "Half of the heat is carried by phonons below 107 cm⁻¹, and nine tenths below 367, in a spectrum that reaches 2272 and whose widest gap runs from 1356 to 2157. Half is carried by free paths of over 0.59 nm, in modes that hold 3.3% of the heat capacity. Half is carried by phonons that are faster than 1.9 km/s, and half by those that live longer than 0.35 ps. These medians follow whichever modes still carry the heat, so more scattering can raise them.", "By frequency, in steps of 50 cm⁻¹ from zero, the shares of the heat are 34, 12, 11, 9, 5, 1, 17 and 7%, with 4% above 400. By branch, counted from the lowest at each wavevector, the first 6 carry 8, 14, 10, 4, 3 and 2%, and the other 39 together 59%.", "These are the 8 modes with the largest shares of the heat on this mesh of 686 wavevectors, each with its number of equivalent wavevectors, its frequency, speed and lifetime, and their joint share: branch 2 at q = (1/7, 0, 0), ×4, 15 cm⁻¹, 4.0 km/s, 1.7 ps, 4.2%; branch 3 at q = (1/7, 0, 0), ×4, 24 cm⁻¹, 4.3 km/s, 1.4 ps, 4.2%; branch 1 at q = (1/7, 1/7, 0), ×4, 7 cm⁻¹, 4.8 km/s, 0.61 ps, 2.0%; branch 1 at q = (1/7, 0, 1/7), ×8, 19 cm⁻¹, 2.5 km/s, 0.85 ps, 1.6%; branch 2 at q = (1/7, 2/7, 0), ×4, 29 cm⁻¹, 3.9 km/s, 0.73 ps, 1.3%; branch 3 at q = (1/7, 0, 1/7), ×8, 30 cm⁻¹, 2.0 km/s, 0.94 ps, 1.2%; branch 2 at q = (1/7, 1/7, 0), ×4, 16 cm⁻¹, 1.9 km/s, 2.0 ps, 1.0%; branch 2 at q = (1/7, 2/7, 1/7), ×8, 32 cm⁻¹, 3.0 km/s, 0.47 ps, 0.9%. The modes nearest Γ also stand for the longer waves that the mesh misses, so their shares, and those of the lowest frequencies, depend on the mesh. The four-phonon rates are sampled at random, so the lifetime and share of a mode that is scattered mostly that way can be far off.", "It would be 33% higher without four-phonon scattering, the same with one isotope of each element, and the same by relaxation times. Tunnelling between modes gives 83% of it, or 0.48 W/(m K), which is left out of the shares of the heat above. In grains of 100 nm, whose walls scatter every phonon, it is 0.58 W/(m K), or 98% as much. That includes 0.48 W/(m K) of tunnelling, which was calculated again with the walls' scattering added to the modes' widths. Of the heat in those grains, tunnelling aside, half is carried below 108 cm⁻¹ and nine tenths below 367, and the lowest three branches carry 31%. With tunnelling, the conductivity within such a grain is 0.69 W/(m K) along a, 0.69 along b and 0.37 along c. Tunnelling isn't calculated again for the mean values without four-phonon scattering and with one isotope of each element, but is held at 0.48 W/(m K).", "By the fitted force constants, the lowest optical mode at Γ is 29 cm⁻¹, moving the atoms mostly along c, with 79% of its kinetic energy on Rb; and the lowest mode of the waves that double the cell, at q = (1/2, 1/2, 0), is 21 cm⁻¹, with 45% of its kinetic energy on Rb, 23% on La and 22% on N (12% on N2 and 10% on N1). Under 40 cm⁻¹ the fit can be off by tens of cm⁻¹, and can hide a weak instability. A mode can be low because its atoms are heavy, so these shares needn't show which atom is held most loosely.", "At 300 K its phonons are strongly damped. Heat then also shifts their frequencies, which is left out, and can change the value by a third or more. The widths and the four-phonon share may be too high, and the conductivity too low, since the crystal has stiff bonds, with phonons up to 2272 cm⁻¹, and where such bonds swing, as in a molecular ion, this method can overstate four-phonon scattering.", "In its harmonic spectrum, by frozen waves, a mode at Γ or on the zone's boundary is too soft, beside the calculation's noise, to be sure of its frequency or that it's real."]}, "run_times": {"this_property": ["Drawing of randomly displaced supercells: 1 s on 4 vCPUs (Intel Xeon).", "r²SCAN single point, 50 runs: from 7 s to 15 s (both of those: 75 atoms, 4 k-points) on 16 vCPUs (AMD EPYC), summing to 8.2 min.", "r²SCAN single point, 46 runs: from 10 s (45 atoms, 4 k-points) to 32 s (45 atoms, 2×2×2 k-mesh) on 4 vCPUs, summing to 16 min.", "r²SCAN DFPT permittivity and Born charges with their ground state (15 atoms, 45 k-points, further k-points of its own for the field's response): 11 s on 16 vCPUs (AMD EPYC).", "phono3py and FourPhonon, phonon Boltzmann transport with three-phonon scattering and randomly sampled four-phonon processes, after a fit of force constants to given forces (15 atoms, 686 three-phonon q-points): 7.9 min on 16 vCPUs (AMD EPYC).", "Together these used 5.4 vCPU-hours."]}}